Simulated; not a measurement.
{"material": "amorphous Sb₄₈Ge₁₂Te₄₀", "nominal_atomic_percent": {"Ge": 12.0, "Sb": 48.0, "Te": 40.0}, "how_its_cells_were_made": "A learned potential (a NEP) cooled 6 melts of about 100 atoms (starting temperature 1200 K) at 0.7 to 6.3 K/ps, under 0.3 GPa, and another, PET-MAD, annealed them. VASP, in r²SCAN+rVV10 without spin, then relaxed each glass's atoms and volume at 0 K. The melts were cooled under a load, which was chosen to bring six trial glasses near their measured densities. So fast a quench leaves more disorder than a real glass has, and the composition may really crystallise or unmix.", "remarks": ["Some of these results are doubtful; see the notes after them."], "cell": "Number 5 of 5. One cell's values scatter about the glass's.", "atoms_in_the_cell": {"Ge": 12, "Sb": 48, "Te": 40}, "structure": {"method": "A learned potential's quench, last relaxed in r²SCAN+rVV10 by our DFT code.", "cubic_cell_side_angstrom": 14.889, "positions_angstrom": {"Ge": [[13.41, 11.02, 5.19], [12.93, 7.69, 3.99], [11.83, 12.83, 4.38], [6.17, 1.87, 12.59], [6.22, 1.43, 1.56], [9.3, 12.57, 13.89], [5.72, 7.53, 9.01], [2.1, 8.21, 8.8], [10.43, 3.69, 11.85], [9.64, 6.47, 3.73], [4.63, 8.93, 10.9], [14.41, 14.22, 11.2]], "Sb": [[7.51, 11.54, 0.77], [2.65, 1.24, 4.12], [5.52, 13.45, 10.6], [13.36, 1.49, 7.01], [8.63, 3.25, 5.35], [5.55, 5.72, 4.17], [4.9, 8.5, 0.51], [7.82, 8.67, 1.28], [4.0, 8.48, 6.93], [0.07, 8.12, 11.46], [7.2, 5.48, 6.57], [0.97, 6.52, 0.7], [4.57, 11.81, 8.37], [3.68, 13.86, 6.37], [12.55, 2.36, 9.69], [2.12, 12.51, 1.81], [8.94, 10.87, 11.58], [1.6, 5.19, 13.08], [4.84, 4.8, 10.05], [3.02, 5.75, 6.43], [8.62, 7.96, 5.72], [2.17, 5.53, 9.24], [13.19, 13.99, 2.26], [3.79, 2.26, 11.41], [13.38, 5.14, 9.05], [13.96, 8.85, 14.03], [7.81, 6.36, 13.41], [6.06, 10.96, 11.97], [6.43, 14.58, 5.95], [14.12, 3.54, 13.71], [7.2, 12.0, 7.12], [12.8, 11.29, 13.0], [5.1, 3.31, 7.6], [1.89, 9.03, 4.35], [10.32, 7.46, 10.32], [2.99, 0.97, 8.36], [4.86, 11.27, 14.58], [6.84, 1.16, 8.43], [1.57, 13.45, 9.63], [0.68, 3.17, 2.77], [11.25, 2.8, 1.58], [0.86, 10.64, 6.53], [14.5, 8.28, 7.65], [11.52, 12.68, 8.24], [2.17, 10.06, 10.75], [7.48, 12.83, 3.35], [3.22, 3.08, 14.27], [9.07, 0.41, 14.27]], "Te": [[12.58, 5.76, 11.69], [3.11, 13.99, 12.05], [0.07, 1.95, 11.12], [2.91, 5.02, 2.08], [8.53, 1.46, 11.53], [11.79, 9.12, 6.09], [1.15, 2.57, 6.92], [5.21, 2.77, 4.08], [14.83, 13.14, 13.56], [0.7, 1.56, 0.43], [9.32, 2.48, 7.99], [10.0, 4.72, 14.29], [1.74, 9.25, 0.06], [8.42, 5.35, 10.79], [6.15, 3.79, 14.4], [9.78, 11.22, 3.98], [11.81, 14.01, 10.78], [3.81, 14.87, 1.79], [3.83, 11.04, 3.43], [14.28, 9.88, 2.9], [8.7, 0.32, 2.5], [6.09, 14.6, 14.06], [11.03, 7.87, 2.09], [13.2, 4.92, 1.27], [12.87, 1.53, 3.62], [10.71, 14.49, 6.14], [10.9, 5.97, 7.92], [0.41, 6.29, 5.38], [4.73, 7.18, 12.86], [11.9, 1.13, 14.23], [9.66, 8.69, 13.32], [0.61, 13.56, 3.96], [8.65, 13.19, 9.23], [6.6, 8.98, 3.94], [11.11, 4.49, 4.67], [7.78, 5.27, 2.34], [13.19, 9.78, 9.95], [8.02, 9.01, 9.08], [14.25, 13.76, 7.44], [11.29, 11.65, 0.49]]}}, "density": {"method": "The volume that VASP's r²SCAN+rVV10 gave after the learned potential's quench.", "known_error": "It was about 4% under the measured density in 32 chalcogenide glasses and films.", "g_per_cm3": 5.95}, "thermal_conductivity": {"method": "Calculated by the harmonic theory of Allen and Feldman, in r²SCAN+rVV10 without spin, by our plane-wave PAW DFT code. That relaxed the cell's atoms again at its volume, to 0.003 eV/Å, and found its force constants by perturbation theory, at 300 eV and Γ. They were interpolated to 4×4×4 wavevectors. The long-ranged forces of the Born charges are left out in this cell, where the filled and empty levels at that k-point, which may be a defect's, lie within 0.5 eV, and the levels there are smeared by 0.05 eV. A mode's diffusivity sums its couplings to the others by the heat flux, and we gave that sum's delta function a Gaussian's standard deviation of 0.28 meV, which is four spacings of the lower half of the modes. The modes have Bose–Einstein statistics, and the structure is frozen at every temperature. Anharmonicity, the long free paths of sound waves, any electrons' heat and a film's interfaces are left out.", "known_error": "It usually reads low, and it failed its check on changes. For about 35 chalcogenide glasses and films at room temperature, it gave a median of about 0.75 of the measured value, and 0.6 to 1.15 for eight in ten. Most bulk selenides read about 0.7, as did Ge₂Sb₂Te₅, the best-measured film, while one laboratory's films and two Te-rich glasses mostly read high. It followed the changes among bulk Ge–Ga–Se glasses, but among like tellurides it did worse than assuming none. Other temperatures are unchecked, and many such glasses soften or crystallise below 600 K.", "at_300_k_w_per_m_k": 0.163, "along_x_y_and_z_at_300_k_w_per_m_k": [0.18, 0.149, 0.16], "by_temperature_w_per_m_k": {"100 K": 0.154, "150 K": 0.159, "200 K": 0.161, "250 K": 0.162, "300 K": 0.163, "400 K": 0.164, "500 K": 0.164, "600 K": 0.164}}, "notes_on_the_results": {"remarks": ["3 of the 6 melts showed Bragg peaks at first, and ended amorphous only when cooled again, faster.", "1 of the 6 melts ended with crystallites or stacked layers, and is left out."]}, "run_times": ["r²SCAN+rVV10 relaxation, perturbation theory and Allen–Feldman sums in our DFT code (100 atoms): 2,909 s on 16 vCPUs (AMD EPYC)."]}